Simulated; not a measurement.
{"reaction": "HfF4(SMe2) → HfF4 + Me2S", "what": "Loss of SMe2 from (dimethyl sulfide)tetrafluorohafnium as a neutral molecule, in the gas", "ligands": {"SMe2": "dimethyl sulfide"}, "about": "Each species is calculated as one uncharged molecule in vacuum, in its lowest form found, whatever its form in a real solid, liquid or vapour. Molecules are chosen to fill series, and some have never been made.", "series": ["Loss of SMe2 from MF4(SMe2) as a neutral molecule, in the gas", "Loss of L from HfF4L as a neutral molecule, in the gas", "Loss of SMe2 from Hf(SMe2)Z4 as a neutral molecule, in the gas"], "method": {"program": "The DFT code, in Gaussian basis sets, with all electrons and scalar relativity (X2C).", "structures": "Shapes, conformers and spins were searched with the learned potential OrbMol-v2. The lowest few of each spin were then relaxed in PBE0-D3(BJ), which also gave the harmonic vibrations. That used x2c-TZVPPall on C and H, and the energies' basis on other atoms.", "energies": "Single points on those structures, each with a search for lower electronic states, in x2c-TZVPPall (quadruple zeta from K on) with added diffuse functions, and with no counterpoise correction. Open shells are unrestricted, and so is a singlet where that lowers it. Each species has the spin that is lowest in ωB97M-V, which is the main method. ωB97M(2) is a double hybrid.", "CCSD(T)": "On restricted Hartree–Fock orbitals, in x2c-TZVPPall, plus MP2's change on going to x2c-QZVPPall with added diffuse functions. Hf to Hg instead have cc-pwCVTZ-PP and cc-pwCVQZ-PP, with core potentials. The valence is correlated, with any shells just under it, and the rest is frozen. It isn't extrapolated to a complete basis.", "thermal_terms": "An ideal gas at 1 bar, of rigid rotors with PBE0-D3(BJ)'s unscaled harmonic vibrations. The entropy of modes under about 100 cm⁻¹ is damped by Grimme's formula. Only one conformer counts, so entropies and free energies of floppy molecules are rough. All the methods share these terms, and the spin–orbit shift.", "charges_and_bond_orders": "Intrinsic charges and spin populations come from the DFT code's own form of intrinsic atomic orbitals, and bond orders are Wiberg–Mayer indices in similar orbitals.", "spin_orbit_coupling": "Its shift is that of self-consistent two-component PBE0, in a triple-zeta basis with spin–orbit core potentials on heavy atoms. A light degenerate radical has its first-order lowering instead, and a free F, Cl or Br atom has its hydride's shift plus that lowering (an atom's from the DFT code's built-in PBE atom)."}, "check_against_measurements": "This reaction counts as unchecked, as the check had too few cases like it. On 25 measured binding enthalpies of neutral ligands (mostly CO on transition metals, and amines and ethers on group 13), ωB97M-V is off by a mean of 13 kJ/mol (12%), and misses the marks that were set beforehand.", "check_of_the_search": "Of 139 random reactions that were searched again, with 2.5 times the effort and other random starts, 0 of 263 species and 2 of 32 saddles came out over 4 kJ/mol lower. The largest fall in a barrier was 41 kJ/mol (13%). The reaction enthalpies moved by a mean of 0.1 kJ/mol (0.04%). That leaves out 1 whose repeat hadn't ended.", "products_less_reactants": {"enthalpy_at_298_K_kJ_per_mol": {"ωB97M-V": 73.9, "PBE0-D3(BJ)": 71.9, "r²SCAN-D4": 74.5, "ωB97M(2)": 76.1, "CCSD(T)": 72.3}, "agreement": "The 5 values agree on its sign. They span 4 kJ/mol, or 6% of ωB97M-V's.", "its_parts_kJ_per_mol": {"ωB97M-V electronic energy": 80.0, "spin–orbit shift": 0.0, "PBE0-D3(BJ) zero-point energy": -4.8, "heating to 298 K": -1.3}, "PBE0-D3(BJ)_entropy_at_298_K_J_per_mol_K": 142, "ωB97M-V_Gibbs_energy_at_1_bar_kJ_per_mol": {"298 K": 31, "500 K": 0, "700 K": -30}, "D3(BJ)_dispersion's_part_of_PBE0's_value_kJ_per_mol": 12.9}, "the_broken_bond_in_PBE0-D3(BJ)": {"ligand": "SMe2", "distances_Å": {"Hf–S": 2.816}, "bond_order": 0.33, "relaxed_force_constant_N_per_m": 56, "ligand's_intrinsic_charge_e": 0.2, "ligand's_Bader_charge_e": 0.11, "electronic_energy_to_part_the_unrelaxed_fragments_kJ_per_mol": 100, "their_relaxation_afterwards_kJ_per_mol": {"the rest": -21, "the ligand": -1}}, "ceilings_on_the_rate": {"method": "A rough ceiling, as no path was searched: the equilibrium constant, times the rate at which the two products would rejoin if every collision of hard spheres 5 Å across did so, and at most kT/h. A barrier to rejoining, a change of spin or the need to line up makes the real rate lower, perhaps by powers of ten. It's the forward rate alone, in the high-pressure limit, so a small molecule at a reactor's pressure can be far slower, and a surface far faster. The rates aren't checked against measurements, and an error of 10 kJ/mol changes one 8-fold at 300 °C. The methods share their entropies, whose error can be tenfold too, and isn't in the spread.", "200 °C": {"log10_of_the_rate_per_s": {"ωB97M-V": 9.2, "PBE0-D3(BJ)": 9.5, "r²SCAN-D4": 9.2, "ωB97M(2)": 9.0, "CCSD(T)": 9.4}, "spread_across_methods_in_powers_of_ten": 0.5, "in_ωB97M-V": {"set_by": "the products' parting", "ΔH_kJ_per_mol": 71, "log10_of_the_prefactor_of_exp(−ΔH/RT)_per_s": 17.1}}, "300 °C": {"log10_of_the_rate_per_s": {"ωB97M-V": 10.7, "PBE0-D3(BJ)": 10.9, "r²SCAN-D4": 10.6, "ωB97M(2)": 10.5, "CCSD(T)": 10.8}, "spread_across_methods_in_powers_of_ten": 0.4, "in_ωB97M-V": {"set_by": "the products' parting", "ΔH_kJ_per_mol": 69, "log10_of_the_prefactor_of_exp(−ΔH/RT)_per_s": 17.0}}, "400 °C": {"log10_of_the_rate_per_s": {"ωB97M-V": 11.7, "PBE0-D3(BJ)": 11.8, "r²SCAN-D4": 11.6, "ωB97M(2)": 11.5, "CCSD(T)": 11.8}, "spread_across_methods_in_powers_of_ten": 0.3, "in_ωB97M-V": {"set_by": "the products' parting", "ΔH_kJ_per_mol": 68, "log10_of_the_prefactor_of_exp(−ΔH/RT)_per_s": 16.9}}}, "species": [{"species": "HfF4(SMe2)", "name": "(dimethyl sulfide)tetrafluorohafnium", "formula": "C2H6F4HfS", "spin": "singlet", "starts_relaxed": {"by the learned potential": 40, "by DFT, until clearly higher": 1}, "in_PBE0-D3(BJ)": {"bonds_to_the_centre": [{"ligand": "F", "count": 4, "distances_Å": {"Hf–F": 1.908}, "bond_order": 0.8, "relaxed_force_constant_N_per_m": 380, "ligand's_intrinsic_charge_e": -0.52}, {"ligand": "SMe2", "count": 1, "distances_Å": {"Hf–S": 2.816}, "bond_order": 0.33, "relaxed_force_constant_N_per_m": 56, "ligand's_intrinsic_charge_e": 0.2}], "angles_degrees": {"F–Hf–F": [100, 115, 120], "F–Hf–S": [79, 81, 179]}, "centre's_charge_e": {"intrinsic": 1.86, "Bader": 2.79}, "dipole_moment_D": 5.15, "highest_filled_level_eV": -8.01, "orbital_gap_eV": 7.49, "zero_point_energy_kJ_per_mol": 224.6, "entropy_at_298_K_J_per_mol_K": 468, "strongest_harmonic_infrared_bands_[cm⁻¹,km/mol]": [[195, 83], [624, 418], [653, 59], [1468, 29], [3063, 18]], "atoms_Å": "Hf 0.000 0.000 0.000; F 0.673 0.258 1.766; F -1.569 0.933 -0.555; F -0.685 -1.767 0.148; F 1.324 -0.258 -1.354; C 2.740 2.387 0.006; S 0.970 2.638 -0.174; C 0.850 2.952 -1.939; H 3.081 1.598 -0.664; H 2.912 2.090 1.040; H 3.268 3.317 -0.197; H -0.211 3.022 -2.175; H 1.339 3.894 -2.181; H 1.297 2.132 -2.500"}}, {"species": "HfF4", "name": "hafnium tetrafluoride", "formula": "F4Hf", "spin": "singlet", "starts_relaxed": {"by the learned potential": 16, "by DFT, until clearly higher": 3}, "in_PBE0-D3(BJ)": {"bonds_to_the_centre": [{"ligand": "F", "count": 4, "distances_Å": {"Hf–F": 1.887}, "bond_order": 0.84, "relaxed_force_constant_N_per_m": 435, "ligand's_intrinsic_charge_e": -0.5}], "angles_degrees": {"F–Hf–F": [109, 110]}, "centre's_charge_e": {"intrinsic": 1.99, "Bader": 2.82}, "dipole_moment_D": 0.0, "highest_filled_level_eV": -12.18, "orbital_gap_eV": 11.22, "zero_point_energy_kJ_per_mol": 21.0, "entropy_at_298_K_J_per_mol_K": 327, "strongest_harmonic_infrared_bands_[cm⁻¹,km/mol]": [[166, 71], [661, 463]], "atoms_Å": "Hf 0.000 0.000 0.000; F 1.370 -1.040 -0.776; F 0.581 1.788 0.159; F -0.416 -0.680 1.710; F -1.536 -0.066 -1.095"}}, {"species": "Me2S", "name": "dimethyl sulfide", "formula": "C2H6S", "smiles": "CSC", "spin": "singlet"}], "run_times": ["search over shapes, conformers and spins, with the learned potential OrbMol-v2, 3 runs (5 to 14 atoms): 14 to 90 s each on 4 vCPUs (AMD EPYC).", "PBE0-D3(BJ) relaxations and vibrations, in the DFT code (14 atoms): 281 s on 8 vCPUs (AMD EPYC).", "single points in four functionals, with PBE0's charges and bond orders, in the DFT code (14 atoms): 123 s on 8 vCPUs (AMD EPYC).", "PBE0-D3(BJ) relaxations and vibrations, in the DFT code, 2 runs (5 to 9 atoms): 12 to 334 s each on 4 vCPUs (AMD EPYC).", "single points in four functionals, with PBE0's charges and bond orders, in the DFT code, 2 runs (5 to 9 atoms): 29 to 33 s each on 4 vCPUs (AMD EPYC).", "PBE0 single points without and with spin–orbit coupling, in the DFT code (14 atoms): 15 s on 8 vCPUs (AMD EPYC).", "CCSD(T) in a triple-zeta basis, and MP2 in a quadruple-zeta one, in the DFT code (14 atoms): 308 s on 16 vCPUs (AMD EPYC).", "PBE0 single points without and with spin–orbit coupling, in the DFT code, 2 runs (5 to 9 atoms): 4 s each on 4 vCPUs (AMD EPYC).", "CCSD(T) in a triple-zeta basis, and MP2 in a quadruple-zeta one, in the DFT code, 2 runs (5 to 9 atoms): 10 to 28 s each on 8 vCPUs (AMD EPYC).", "PBE0-D3(BJ) single points of the two unrelaxed fragments, in the DFT code (5 atoms): 14 s on 4 vCPUs (AMD EPYC)."]}